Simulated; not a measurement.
{"formula": "NaOsO3", "space_group": "Pnma", "property": "relaxed structure and ground state", "method": {"name": "vdW-DF3-opt2", "program": "VASP 6.6.1", "in_general": "The crystal is relaxed with density functional theory in VASP, a plane-wave PAW code, using vdW-DF3-opt2, a nonlocal van der Waals functional, with spin. DFT starts from a learned potential's guess (PET-MAD or PET-OMat) where that lies near the starting structure, and from the starting structure too where the guess goes far. A few collinear magnetic orders are tried wherever a moment survives, and the relaxation keeps the starting symmetry unless such an order lowers it. All this is at 0 K, for perfectly ordered crystals, without zero-point energy, spin–orbit coupling or a Hubbard U. VASP gives the energies, forces and stresses, and our own optimiser moves the atoms and the cell, with the stress corrected for the finite cutoff.", "caveats": ["The ground state's runs didn't search the filling of the open d or f shell, so a state of lower energy, perhaps with a gap, may have been missed."]}, "values": {"volume_Å3_per_atom": 10.82, "density_g_per_cm3": 8.02, "formation_energy_eV_per_atom": -1.421, "band_gap_eV": 0.0, "magnetic_order": "antiferromagnetic", "net_spin_moment_μB_per_formula_unit": 0.0, "largest_atomic_spin_moment_μB": 0.68}, "structure": {"cell": {"a": 5.385, "b": 7.563, "c": 5.316}, "sites": [["Na", "4c", 0.0416, 0.25, 0.4889], ["Os", "4a", 0, 0, 0], ["O", "4c", 0.4884, 0.25, 0.5883], ["O", "8d", 0.2073, 0.5443, 0.7056]], "relaxed_in": "vdW-DF3-opt2", "starting_structure": "a calculated one from the Materials Project", "before_relaxation": {"space_group": "Pnma", "cell": {"a": 5.4, "b": 7.564, "c": 5.301}, "sites": [["Na", "4c", 0.0426, 0.25, 0.4888], ["Os", "4a", 0, 0, 0], ["O", "4c", 0.4769, 0.25, 0.5874], ["O", "8d", 0.2069, 0.5451, 0.7044]]}}, "notes_on_the_results": {"notes": ["Relaxed NaOsO₃: space group Pnma, 20 atoms in the primitive cell, 10.82 Å³ per atom, 8.02 g/cm³", "Neighbours: Na has 8 O at 2.27 to 2.66 Å [2 more O at 3.03 to 3.08 Å]. Os has 6 O at 1.95 Å [OsO₆ octahedron]. O1 has 2 Os at 1.95 Å (152° apart) and 2 Na at 2.27 and 2.46 Å. O2 has 2 Os at 1.95 Å (152° apart) and 3 Na (1 at 2.30, 1 at 2.55 and 1 at 2.66 Å). The shortest Na–Os distance is 3.11 Å, Na–Na 3.70 Å and Os–Os 3.78 Å.", "Formation energy: −1.421 eV per atom, from bcc Na (space group Im-3m), hcp Os (space group P6_3/mmc) and O₂ molecules.", "Magnetism: antiferromagnetic, with no net moment. Spins are opposed in all of the Os–Os pairs at 3.78 Å and in none at 5.32 Å. The spins form alternating (110) layers, 2.2 Å apart. The pairs that O bridges at over 140° are Os–O–Os at 3.78 Å (152°), all opposed. The moments within atomic spheres, whose radii are about 0.4 of each atom's shortest bond and so grow with it, are Os ±0.68 μB.", "This is the lowest state found from 19 collinear starts. On the structure relaxed from parallel spins, rougher runs with fewer k-points give the states these energies in meV per Os, by the share of Os–Os pairs that are opposed: this order (all at 3.78 Å and none at 5.31 Å), −37; 5/6 at 3.78 Å and none at 5.31 Å (0.3 μB on Os), −1.2; no moments, 0. With each relaxed and with the full k-points, this state lies 39 meV per Os below the state without moments.", "Band gap (vdW-DF3-opt2): none, or under 0.05 eV, as the valence and conduction bands touch or nearly do. They are at most 0.04 eV apart, and the search goes no further. The density of states at the Fermi level, averaged over about 0.1 eV, is 0.06 per eV per atom."]}, "run_times": {"this_calculation": ["VASP, vdW-DF3-opt2 single point, 25 runs: from 50 s (20 atoms, 24 k-points, spin-polarised, light settings) to 11 min (40 atoms, 36 k-points, spin-polarised, light settings) on 32 vCPUs, summing to 1.9 h.", "The learned potential PET-OMat, finite-difference Hessian to precondition DFT's relaxation, 6 runs (20 atoms): 8 to 12 s each on 4 vCPUs (AMD EPYC), summing to 56 s.", "VASP, vdW-DF3-opt2 relaxation, 6 runs (20 atoms): from 3.7 min (216 k-points, 3 steps) to 14 min (96 k-points, spin-polarised, 5 steps) on 32 vCPUs, summing to 46 min.", "VASP, vdW-DF3-opt2 single point with band energies (20 atoms, 216 k-points, bands at 368 k-points, spin-polarised): 14 min on 32 vCPUs (AMD EPYC).", "Together these used 94 vCPU-hours."]}}